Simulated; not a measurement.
{"formula": "Ba2Ga2Al", "space_group": "C2/m", "property": "electric field gradients and quadrupole couplings", "method": {"name": "r²SCAN", "program": "dft", "known_error": "In our tests on 74 crystals, 83 quadrupole couplings of various elements lay typically 10% from the measured ones, and within 25% four times in five, though small ones can be far off."}, "notes": ["The gradients are for atoms at rest. Vzz is the tensor's principal value of largest size. A coupling is the size of eQVzz/h, for the isotope's tabulated quadrupole moment Q (Stone, IAEA, INDC(NDS)-0833, 2021). A site's number counts its element's sites in the structure's order."], "caution": "Some of these results are doubtful; see the notes after them.", "values": {"sites": {"Ba1": {"Vzz_1e21_V_per_m2": 4.35, "asymmetry": 0.46, "isotope": "137Ba", "quadrupole_coupling_size_MHz": 24.8, "highest_NQR_line_MHz": 12.9}, "Ba2": {"Vzz_1e21_V_per_m2": 9.29, "asymmetry": 0.12, "isotope": "137Ba", "quadrupole_coupling_size_MHz": 53.0, "highest_NQR_line_MHz": 26.6}, "Ga1": {"Vzz_1e21_V_per_m2": -2.38, "asymmetry": 0.35, "isotope": "69Ga", "quadrupole_coupling_size_MHz": 9.82, "highest_NQR_line_MHz": 5.01}, "Ga2": {"Vzz_1e21_V_per_m2": 4.53, "asymmetry": 0.62, "isotope": "69Ga", "quadrupole_coupling_size_MHz": 18.7, "highest_NQR_line_MHz": 9.95}, "Al": {"Vzz_1e21_V_per_m2": -0.9, "asymmetry": 0.65, "Vzz_axis": "at 43° to its shortest bond (to Ga)", "isotope": "27Al", "quadrupole_coupling_size_MHz": 3.21, "highest_NQR_line_MHz": 0.899}}}, "structure": {"cell": {"a": 11.474, "b": 5.084, "c": 11.496, "beta": 117.38}, "sites": [["Ba", "4i", 0.0885, 0, 0.3803], ["Ba", "4i", 0.3218, 0, 0.8335], ["Ga", "4i", 0.0969, 0, 0.9558], ["Ga", "4i", 0.3975, 0, 0.3909], ["Al", "4i", 0.3631, 0, 0.1481]], "relaxed_in": "r²SCAN", "starting_structure": "a calculated one from the Alexandria database"}, "ground_state": {"method": "r²SCAN", "program": "dft", "energy_above_hull_meV_per_atom": 53, "magnetic_order": "none"}, "notes_on_the_results": {"notes": ["By Löwdin's projections, Al's p orbital along the axis of Vzz holds 0.70 electrons, and the two across it 0.67 each on average. These counts move charge from anions to cations, so they compare only between sites with like neighbours, and to about 0.03 electron. In our tests an imbalance of under 0.2 electron followed the gradient poorly.", "At Ba1, Ba2, Ga1 and Ga2, a coarser mesh of k-points may change the gradient by up to a quarter, or by 0.04 × 10²¹ V/m² where it is small."]}, "run_times": {"this_property": ["r²SCAN single point with electric field gradients, 2 runs (10 atoms): 22 s (720 k-points) and 41 s (1,512 k-points) on 16 vCPUs (AMD EPYC).", "r²SCAN single point (10 atoms, 300 k-points): 17 s on 16 vCPUs (AMD EPYC).", "Together these used 21 vCPU-minutes."]}}